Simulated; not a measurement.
{"formula": "Al2(CN2)3", "space_group": "R-3c", "property": "point defect", "of": {"defect": "N on Al's site"}, "method": {"name": "HSE06 supercell at one k-point, with the atoms held where r²SCAN left them after a search in PBEsol, and corrected for its size", "program": "VASP 6.6.1, with our DFT code for the band gap and the permittivities, and pydefect 0.10.1 for the correction"}, "notes": ["Charges from +2 to −2 were calculated, in a supercell of 88 atoms whose images lie 10.9 Å apart. There, at one mean-value k-point, away from Γ, VASP relaxed 20 defect structures with PBEsol, and then, with r²SCAN, the best at each charge that the defect held. A relaxation stops, often at its first step in the second functional, once it is predicted to gain under 4 meV more in the first or 8 meV in the second, and that gain is counted. One that runs out of steps may have up to 50 meV left. The size correction (after Kumagai and Oba) uses a static permittivity of 5.9 to 14.1 by axis.", "Only the nearest neighbours are listed, so longer bonds may be left out.", "The remaining notes are on the crystal's structure and ground state.", "The gap in r²SCAN is typically 20 to 30% too narrow, by our tests."], "caution": "Some of these results are doubtful; see the notes after them.", "structure": {"cell": {"a": 5.429, "c": 27.472}, "sites": [["Al", "12c", 0, 0, 0.1652], ["C", "18e", 0.3137, 0, 0.25], ["N", "36f", 0.001, 0.3874, 0.54]], "relaxed_in": "r²SCAN", "starting_structure": "a calculated one from the Alexandria database"}, "values": {"host_band_gap_eV": 4.17, "stable_charges": null, "transition_levels": [{"charges": "+1/0", "above_valence_band_eV": 0.45, "below_conduction_band_eV": 3.72}, {"charges": "0/-1", "above_valence_band_eV": null, "below_conduction_band_eV": null}, {"charges": "-1/-2", "above_valence_band_eV": null, "below_conduction_band_eV": null}]}, "ground_state": {"method": "r²SCAN", "program": "our DFT code", "energy_above_hull_meV_per_atom": 70, "magnetic_order": "none"}, "notes_on_the_results": {"notes": ["VASP then ran HSE06 on five of the defect's structures and on the perfect cell, with the atoms held. Those are the states that were stable in r²SCAN or might become so, and the hybrid hasn't tested any other charge. The valence-band top is the perfect cell's highest level, moved by r²SCAN's step from its k-point to the true top, and the gap of 4.2 eV is HSE06's by our DFT code.", "The study in r²SCAN has these doubts. A separate search, for the crystal's doping limits, found this defect lower, with a formation energy at the valence-band top of 11.33 eV at a charge of −2, 15.71 eV at −3, 19.00 eV at −4 and 24.13 eV at −5. So which charges are stable isn't settled, nor is any level or energy that this undercuts. The hybrid ran only on its structures, so a level beside a charge of −1, −2, −3, −4 and −5 isn't settled here either.", "As the Fermi level rises through the gap, the defect's charge seems to go from +1 to 0, then −1, then −2. (+1/0) lies 0.45 eV above the valence-band top and 3.72 eV below the conduction-band bottom. (0/−1) isn't settled, and came out 2.17 eV above the valence-band top and 2.00 eV below the conduction-band bottom. (−1/−2) isn't settled, and came out 3.53 eV above the valence-band top and 0.65 eV below the conduction-band bottom.", "Counting from the valence-band top, the study from r²SCAN's energies, in the same gap, has (+1/0) at 0.77 eV; (0/−1) at 2.02 eV; (−1/−2) at 3.48 eV. Not all of that study's levels are settled.", "At a charge of +1, with one unpaired electron and 54% of the atoms' spin on four N, it has 3 N at 1.47 Å, where Al had 6 N at 1.98 to 2.04 Å (of which 3 N are now 2.75 to 2.79 Å away), and lies 0.6 Å off the site. At a charge of 0, it has 3 N at 1.47 Å, where Al had 6 N at 1.98 to 2.04 Å (of which 3 N are now 2.76 Å away), and lies 0.6 Å off the site. At a charge of −1, with one unpaired electron and 68% of the atoms' spin on one N, it has 2 N at 1.39 Å, where Al had 6 N at 1.98 to 2.04 Å (of which 4 N are now 2.54 to 2.86 Å away), and lies 0.8 Å off the site. At a charge of −2, it has 2 N at 1.41 Å, where Al had 6 N at 1.98 to 2.04 Å (of which 4 N are now 2.55 to 2.88 Å away), and lies 0.8 Å off the site.", "At a charge of −1, HSE06 leaves a force of 0.7 eV/Å, net of any in the perfect cell, on an atom, so that state might gain up to some tenths of an eV by relaxing.", "HSE06 often makes so wide a gap too narrow, by a few tenths of an eV or, in the widest, by over 2 eV, so levels may lie further from one edge or both than is given, and one just inside the true gap may be missed."], "on_the_method": {"known_error": "This sort of defect wasn't checked systematically, but donors' levels deeper than 0.1 eV were 0.3 eV from measured ones on average, and anion vacancies' 0.5 eV."}}, "run_times": {"this_property": ["Our DFT code, r²SCAN single point (22 atoms, 49 k-points): 4 s on 4 vCPUs (AMD EPYC 9R45).", "Our DFT code, HSE06 single point with band energies (22 atoms, 25 k-points, bands at 2 k-points): 28 s on 16 vCPUs (AMD EPYC).", "Our DFT code, r²SCAN single point with band energies (22 atoms, 108 k-points, bands at 4 k-points): 8 s on 4 vCPUs (AMD EPYC).", "Our DFT code, r²SCAN DFPT Γ-point phonons, permittivity and Born charges with their ground state (22 atoms, 49 k-points, further k-points of its own for the field's response): 25 s on 16 vCPUs (AMD EPYC).", "pydefect, finite-size charge corrections, 23 runs: 2 to 3 s each on 4 vCPUs (AMD EPYC), summing to 47 s.", "Its runs, timed or not, include those on the perfect crystal, and the semilocal search for the defect's structures."]}}